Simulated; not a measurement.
{"formula": "GeAsSe", "space_group": "Pnna", "property": "a dopant's or impurity's charge states, levels and formation energy", "of": {"defect": "interstitial F"}, "series": ["Guests between the atoms in GeAsSe (Pnna)", "F between the atoms in different crystals"], "results": {"r²SCAN+rVV10": {"method": {"name": "r²SCAN+rVV10 supercell at one k-point, searched from several starting structures in PBEsol, with more supplied afterwards, corrected for its size, and set against HSE06's band edges, with the energies of the states that are stable or nearly so from a larger supercell of 96 atoms", "program": "VASP 6.6.1 for the supercells and the alignment of the band edges, and our DFT code for the host's permittivities, gap in HSE06 and competing phases, with our own scripts for the search, the relaxations and the size correction", "known_error": "As it's run here, against 10 measured levels of interstitials (all in Si or Ge), this method was 0.08 eV off on average, or 7% of the gap (18% at worst), where guessing mid-gap is 27% off. Any that it didn't find in the gap (2) count as at its edge. That passed our mark. The tests of the method as it's run here weren't blind: the calculation, and our rules for which values count, were refined after results on those cases had been seen, though nothing was fitted to them. Formation energies were checked only for 8 interstitial 3d metals in Si, and were 0.43 eV (16%) from measured ones on average, and mostly too low.", "formation_energies": "They are VASP's, all raised by 0.04 eV, which is our DFT code's difference from it on single points at a charge of −1, each with its own elements. That is because VASP's PAW files here are lighter."}, "values": {"host_band_gap_in_HSE06_eV": 2.27, "stable_charges": [1, -1], "transition_levels": [{"charges": "+1/-1", "above_valence_band_eV": 1.06, "below_conduction_band_eV": 1.21}], "formation_energy_with_fermi_level_at_valence_band_top_eV": {"+3": 0.82, "+2": 1.06, "+1": 0.36, "0": 1.86, "-1": 2.48}, "formation_energy_with_fermi_level_in_mid_gap_eV": 1.35, "growth_for_these_energies": {"favours_the_defect": "most", "chemical_potentials_from_elements_at_0_K_eV": {"F": -3.22}, "in_equilibrium_with": ["elemental As", "solid GeSe₂ from the Materials Project", "solid Ge₃F₈ from the Materials Project"]}, "capture_of_a_carrier": {"charge_before": 0, "captures": "electron", "zero_phonon_line_eV": 1.65, "relaxation_energy_eV": 1.3, "mean_phonon_energy_meV": null, "huang_rhys_factor": null, "classical_barrier_to_nonradiative_capture_eV": null, "emission_peak_if_radiative_eV": null, "emission_width_at_300_K_eV": null}, "further_charges_may_be_stable": true}, "bader_charges": {"method": "Bader's partition of r²SCAN+rVV10's density in our DFT code, on VASP's structures and spins, in units of e. They are usually much smaller than formal charges.", "by_the_cell's_charge": {"+1": {"guest": -0.7, "nearest_neighbours": [{"element": "As", "count": 1, "mean_charge": 0.47, "in_the_perfect_crystal": -0.15}]}, "−1": {"guest": -0.79, "nearest_neighbours": [{"element": "Ge", "count": 1, "mean_charge": 1.03, "in_the_perfect_crystal": 0.69}]}}}, "second_code": {"method": "Our DFT code repeated the stable states in r²SCAN+rVV10 as single points on VASP's structures and spins, with its own PAW files and its own energies of the elements. It then searched each for a lower electronic state, with the spin free and the atoms held. The structures, the band edges, any change in a larger supercell and any hydrogen-like estimate are taken from the first calculation, so those aren't checked.", "levels_above_valence_band": {"(+1/−1)": {"VASP_eV": 1.06, "dft_eV": 1.08, "difference_as_percent_of_the_gap": 0.9}}, "formation_energy_from_the_elements_in_mid_gap": {"VASP_eV": -1.91, "dft_eV": -1.88, "difference_as_percent": 1.8}, "search_by_charge": {"+1": "It found no state more than 0.05 eV lower.", "−1": "It found no state more than 0.05 eV lower."}}, "g0w0": {"method": "Our DFT code ran G₀W₀ from r²SCAN, without spin–orbit coupling, on the host's own cell, with a k-mesh of 3×2×2, and on the defect's closed shells, with the supercell's 48 sites and one k-point. A closed shell's quasiparticle gives the level with the atoms held, and our own code corrects that for the cell's size, taking its charge as a point. VASP's energy of the relaxation that follows is added where an electron leaves, and subtracted where one arrives. A level that takes several electrons at once is the mean of its steps. These levels weren't converged in the cell's size or checked against measurements, and a d or f level can depend strongly on the functional from which G₀W₀ starts.", "host's_gap_eV": 2.42, "levels": {"(+1/−1)": {"r²SCAN+rVV10's_level_as_percent_of_HSE06's_gap": 47, "G₀W₀'s_level_above_its_valence_band_eV": 1.17, "as_percent_of_its_gap": 48, "steps": [{"from_charge": 1, "to_charge": 0, "G₀W₀'s_level_with_the_atoms_held_eV": 2.06, "r²SCAN+rVV10's_relaxation_energy_eV": 0.4, "change_in_a_larger_supercell_eV": 0.01}, {"from_charge": -1, "to_charge": 0, "G₀W₀'s_level_with_the_atoms_held_eV": 0.46, "r²SCAN+rVV10's_relaxation_energy_eV": 0.18, "doubt": "Relaxed from its copy nearest the initial structure, the final state lies 0.06 eV higher in this supercell, so the relaxation energy is unsure by at least that difference.", "change_in_a_larger_supercell_eV": 0.02}]}}}}, "HSE06": {"method": {"name": "HSE06 supercell at one k-point, with the atoms relaxed from where r²SCAN+rVV10 left them after a search in PBEsol, and from the structures that were supplied afterwards, and corrected for its size, with r²SCAN+rVV10's changes of energy in a larger supercell of 96 atoms", "program": "Our DFT code, after the semilocal runs in VASP 6.6.1, with our own scripts for the search, the relaxations and the size correction", "known_error": "As it's run here, against 9 measured levels of interstitials (all in Si or Ge), this method was 0.13 eV off on average, or 12% of the gap (28% at worst), where guessing mid-gap is 26% off. Any that it didn't find in the gap (2) count as at its edge. That missed our pass mark, since it lacked over a fifth of the levels. It gave no value for 1 more. The tests of the method as it's run here weren't blind: the calculation, and our rules for which values count, were refined after results on those cases had been seen, though nothing was fitted to them."}, "values": {"host_band_gap_eV": 2.29, "stable_charges": [1, -1], "transition_levels": [{"charges": "+1/-1", "above_valence_band_eV": 1.16, "below_conduction_band_eV": 1.13}], "further_charges_may_be_stable": true}}, "DD-RSH-CAM": {"method": {"name": "DD-RSH-CAM supercell at one k-point, with the atoms relaxed from where r²SCAN+rVV10 left them after a search in PBEsol, and from the structures that were supplied afterwards, and corrected for its size, with r²SCAN+rVV10's changes of energy in a larger supercell of 96 atoms", "program": "Our DFT code, after the semilocal runs in VASP 6.6.1, with our own scripts for the search, the relaxations and the size correction", "known_error": "As it's run here, against 9 measured levels of interstitials (all in Si or Ge), this method was 0.23 eV off on average, or 20% of the gap (54% at worst), and mostly too high, where guessing mid-gap is 26% off. Any that it didn't find in the gap (2) count as at its edge. That missed our pass mark, since it lacked over a fifth of the levels. It gave no value for 1 more. The tests of the method as it's run here weren't blind: the calculation, and our rules for which values count, were refined after results on those cases had been seen, though nothing was fitted to them."}, "values": {"host_band_gap_eV": 2.46, "stable_charges": [1, -1], "transition_levels": [{"charges": "+1/-1", "above_valence_band_eV": 1.22, "below_conduction_band_eV": 1.24}], "further_charges_may_be_stable": true}}}, "agreement": "The functionals r²SCAN+rVV10, HSE06 and DD-RSH-CAM agree that this defect can turn positive (a donor level) or negative (an acceptor level), and that it is stable at a charge of +1 and −1. A level counts here however deep it is, and needn't dope the crystal. Further charges may be stable in each. The one level that can be compared is (+1/−1): r²SCAN+rVV10, HSE06 and DD-RSH-CAM put it 47%, 51% and 50% of the way up their gaps, and differ by 4% of the gap. These results aren't independent: they share the structures that were supplied, the hybrids otherwise start from r²SCAN+rVV10's structures and spins, or from each other's, and try no other charge, and r²SCAN+rVV10 takes HSE06's band edges.", "formation_energy_from_the_elements_in_mid_gap": {"about": "The guest comes from its element at 0 K, and any atom that it replaces returns to its own, so no compound limits their chemical potentials. The Fermi level is in the middle of HSE06's gap, and each method has its own lowest charge there. The elements have r²SCAN's structures and magnetic orders in each method, but for weak moments and moves worth under 0.05 eV, and any change that r²SCAN found in a larger supercell is added in each. Unless it's noted otherwise, the r²SCAN and rev-vdW-DF2 values are VASP's, shifted by our DFT code's difference from it on single points in r²SCAN. The HSE06 value comes from the same code and supercells as its levels, with no dispersion forces. The rev-vdW-DF2 value comes from single points in VASP on r²SCAN's structures and spins, at each charge within 0.5 eV of the lowest in r²SCAN. HSE06's and rev-vdW-DF2's formation energies haven't been checked against measurements. The charge in mid-gap is −1 in r²SCAN+rVV10, +1 in HSE06, −1 in rev-vdW-DF2.", "r²SCAN+rVV10": {"program": "VASP, shifted towards our DFT code", "charge": -1, "energy_eV": -1.88}, "HSE06": {"program": "our DFT code", "charge": 1, "energy_eV": -1.56, "by_charge_with_fermi_level_at_valence_band_top_eV": {"+1": -2.7, "−1": -0.39}}, "rev-vdW-DF2": {"program": "VASP, shifted towards our DFT code", "charge": -1, "energy_eV": -1.83}, "agreement": {"on_the_sign": "they agree", "spread_eV": 0.32, "spread_as_percent_of_the_mean_size": 18}}, "explaining_quantities": {"about": "These are for the first supercell, and the charges that came out stable, except those whose energy is only an estimate. Each functional relaxes from the last one's structure, and stops once it's predicted to gain under 8 meV more (16 in r²SCAN, after its first step), so distances may be a few hundredths of an Å off its own minimum, or still the last one's. One k-point can split bonds that should be equal, by as much as 6% for a soft centre in a narrow gap, and so a splitting of that size doesn't show a real distortion. A guest's move off its site may be false too. Orbitals are Kohn–Sham ones at the supercell's one k-point, which misses the band edges, and count from that functional's own valence-band top with no correction for the cell's charge, so they aren't transition levels. The nearest atoms needn't all be bonded.", "host_band_edges_on_r²SCAN+rVV10's_structure_with_the_mean_potentials_aligned": {"r²SCAN+rVV10": {"valence_band_top_eV": 0.0, "conduction_band_bottom_eV": 1.8}, "HSE06": {"valence_band_top_eV": -0.23, "conduction_band_bottom_eV": 2.04}}, "host_static_permittivity_in_r²SCAN_principal_values": [7.4, 12.0, 12.9], "r²SCAN+rVV10": {"moments_and_shares": "within VASP's atomic spheres", "by_charge": {"+1": {"nearest_atoms_Å": {"As": [1.76, 3.01, 3.06], "Se": [2.93]}, "largest_move_of_a_host_atom_Å": 0.57, "the_cell's_moment_μB": 0, "highest_filled_orbital": {"eV": -0.04, "percent_on_the_guest": 0}, "lowest_empty_orbital": {"eV": 1.69, "percent_on_the_guest": 1}}, "-1": {"nearest_atoms_Å": {"Ge": [1.91, 2.61], "Se": [2.8, 2.88]}, "largest_move_of_a_host_atom_Å": 0.48, "the_cell's_moment_μB": 0, "highest_filled_orbital": {"eV": 0.2, "percent_on_the_guest": 3}, "lowest_empty_orbital": {"eV": 2.01, "percent_on_the_guest": 0}}}}, "HSE06": {"moments_and_shares": "Hirshfeld's and Voronoi's, in our DFT code", "by_charge": {"+1": {"nearest_atoms_Å": {"As": [1.75, 3.06, 3.11], "Se": [2.97]}, "largest_move_of_a_host_atom_Å": 0.61, "the_cell's_moment_μB": 0, "highest_filled_orbital": {"eV": -0.12, "percent_on_the_guest": 0}, "lowest_empty_orbital": {"eV": 2.11, "percent_on_the_guest": 1}}, "-1": {"nearest_atoms_Å": {"Ge": [1.9, 2.62], "Se": [2.81, 2.88]}, "largest_move_of_a_host_atom_Å": 0.48, "the_cell's_moment_μB": 0, "highest_filled_orbital": {"eV": 0.16, "percent_on_the_guest": 2}, "lowest_empty_orbital": {"eV": 2.53, "percent_on_the_guest": 0}}}}, "DD-RSH-CAM": {"moments_and_shares": "Hirshfeld's and Voronoi's, in our DFT code", "by_charge": {"+1": {"nearest_atoms_Å": {"As": [1.71, 3.07, 3.12], "Se": [2.99]}, "largest_move_of_a_host_atom_Å": 0.59, "the_cell's_moment_μB": 0, "highest_filled_orbital": {"eV": -0.14, "percent_on_the_guest": 0}, "lowest_empty_orbital": {"eV": 2.29, "percent_on_the_guest": 1}}, "-1": {"nearest_atoms_Å": {"Ge": [1.84, 2.62], "Se": [2.82, 2.87]}, "largest_move_of_a_host_atom_Å": 0.45, "the_cell's_moment_μB": 0, "highest_filled_orbital": {"eV": 0.12, "percent_on_the_guest": 1}, "lowest_empty_orbital": {"eV": 2.67, "percent_on_the_guest": 0}}}}}, "structure": {"host": {"relaxed_in": "r²SCAN+rVV10", "relaxed_by": "our DFT code", "cell": {"a": 5.086, "b": 10.189, "c": 11.909}, "sites": [["Ge", "4c", 0.25, 0, 0.2344], ["Ge", "4d", 0.7054, 0.25, 0.25], ["As", "8e", 0.0785, 0.5855, 0.8689], ["Se", "8e", 0.0714, 0.6565, 0.3899]], "starting_structure": "a measured one from the Crystallography Open Database"}, "defect_in_r²SCAN+rVV10": {"supercell_vectors_Å": [[10.172, 0.0, 0.0], [0.0, 10.189, 0.0], [0.0, 0.0, 11.909]], "the_16_nearest_atoms_from_the_guest_by_charge_Å": {"+1": [["As", -0.36, 0.49, 1.65], ["Se", -0.23, -2.29, -1.81], ["As", 0.53, 2.14, -2.04], ["As", 2.26, 0.4, -2.02], ["As", -2.07, 2.16, 1.15], ["Se", 2.18, -2.21, 0.9], ["Ge", -1.44, -1.47, 2.67], ["As", -2.8, 0.41, -1.99], ["Ge", 1.66, 1.35, 2.84], ["Se", -2.72, -2.29, 0.86], ["Ge", 1.19, -1.31, -3.43], ["As", 3.13, 2.05, 1.0], ["Ge", -1.13, 1.23, -3.63], ["Ge", 3.71, -1.34, 2.5], ["Ge", -0.91, 3.81, 2.57], ["Ge", 1.38, -3.87, 2.37]], "-1": [["Ge", -0.89, 1.13, 1.26], ["Ge", 1.82, -1.23, 1.41], ["Se", 0.22, 0.41, -2.76], ["Se", -2.83, 0.51, -0.05], ["Se", 2.93, 0.26, -0.05], ["As", 0.12, -0.32, 2.99], ["As", 0.13, 3.04, 0.08], ["Se", 1.06, -2.95, -0.04], ["Ge", -3.36, -1.23, 1.44], ["As", -1.6, -2.1, 2.94], ["Ge", -0.49, -3.79, 1.55], ["Se", -1.59, -2.76, -2.7], ["Ge", -0.7, -1.18, -4.22], ["Se", -2.22, 2.24, 3.18], ["Ge", 1.76, 3.82, 1.77], ["Ge", 4.19, 1.27, 1.67]]}}}, "notes": {"on all the methods": ["Charges from +3 to −1 were calculated, in a supercell of 48 atoms whose images lie 10.2 Å apart. There, at one mean-value k-point, away from Γ, VASP relaxed 100 defect structures with PBEsol, and then, with r²SCAN+rVV10, the best at each charge that the defect held. A relaxation stops, often at its first step in the second functional, once it is predicted to gain under 4 meV more in the first or 8 meV in the second (16 after its first step), and that gain is counted. One that runs out of steps may have up to 50 meV left. The size correction (after Kumagai and Oba) uses a static permittivity of 7.4 to 12.9 by axis. Of the structures in PBEsol, 36 began from random places, at charges of +3, +1 and −1, and seven of these came to no usable end. Where PBEsol left other forms near the best there, the lowest few were relaxed in r²SCAN+rVV10 too. Last, nine in PBEsol began from the best structure of a nearby charge. That stage found no clearly lower state that is counted. Since the first supercell's size can decide between close structures, three more of them, at charges of +1 and −1, were relaxed in r²SCAN+rVV10 in a larger one too. No clearly lower state came of that. After all that, three more structures were supplied, since other runs of ours suggested a lower state or a further stable charge. At +3 there was one that we had reached by relaxations, at this charge or others, from a starting structure with the guest in a host atom's place and that atom beside it. At +2 and 0 there were two that we had reached by relaxations, at this charge or others, from a structure that our searches by DFT had found for another guest in this crystal. Each was relaxed in r²SCAN+rVV10 in the first supercell and, if it was sound there, in the larger one, which decides. That lowered r²SCAN+rVV10's own state by 0.27 eV at +3, 0.17 eV at +2 and 0.34 eV at 0. Each form that we had reached so was also tried in PBEsol at any nearby charge where it seemed promising, and only the best were supplied.", "The search was cut short on the side of more positive charges, so one that isn't counted may be stable near the valence band.", "But for what was supplied, only its likeliest places and some random ones were calculated, so a lower one may have been missed.", "A guest that takes a host atom's site, and leaves that atom between the others, can count as this defect too, but the search often misses such forms. The values aren't compared with those of the two as separate defects, which may cost less.", "Only the nearest neighbours are listed, so longer bonds may be left out.", "Every value leaves out spin–orbit coupling, which in r²SCAN+rVV10 narrows the host's gap by 0.02 eV (1%).", "The host was relaxed with its symmetry kept. On a coarser k-mesh that both codes took, VASP's gap with the supercell's PAW files differs from our DFT code's in HSE06 by −0.019 eV (−0.8%), and in DD-RSH-CAM by −0.036 eV (−1.5%).", "DD-RSH-CAM's share of exact exchange comes from the electronic permittivity in r²SCAN, and wasn't made self-consistent. Fitted to the screening in the random-phase approximation on r²SCAN's bands, its inverse range is 1.19 Å⁻¹.", "The search can still miss a lower structure. In 91 settled defects of a random sample, twelve further random starting structures at each charge that they held lowered the least energy at some Fermi level by over 0.1 eV in 11, in r²SCAN's first supercell. The median of those falls was 0.4 eV (17% of the gap), and the largest 1.9 eV. Counting unstable charges too, 27 of 424 states fell by over 0.1 eV. This record's values include no such further random structures.", "To scale any error here, 0.1 eV is 4.4% of this crystal's gap in HSE06. The tests and other runs of ours that the methods' notes cite mostly used earlier builds of the programs."], "on r²SCAN+rVV10": ["Aligned by the mean electrostatic potential, HSE06's valence-band top lies 0.23 eV below r²SCAN+rVV10's, and its conduction-band bottom 0.24 eV above r²SCAN+rVV10's, whose gap is 1.80 eV with the supercell's settings. Unless it is said below, a deep level stays put while those edges move, so its depth changes by that edge's shift.", "With r²SCAN+rVV10, VASP also relaxed the states that are stable or nearly so in a larger supercell, of 96 atoms whose images lie 14.4 Å apart, and corrected them likewise. That changed their energies by +0.58 eV at +3, +0.30 eV at +2, 0.00 eV at +1, +0.01 eV at 0 and +0.03 eV at −1. The results include those changes, while the structures and the relaxation that follows a capture are the first cell's. Any other charge takes the change of the nearest one that was repeated. Counting from the valence-band top, the first cell alone gave (+3/+1) at 0.06 eV; (+1/−1) at 1.04 eV.", "The level (+1/−1) takes more than one electron at once (negative U), and there the charge 0 lies 0.44 eV higher.", "At a charge of −1, it has 1 Ge at 1.91 Å. At a charge of +1, it has 1 As at 1.76 Å.", "At a charge of +3 it or the atoms near it can rearrange, but the best such structure that was found misses being stable by 0.45 eV where it comes nearest: it has 2 Ge at 1.94 to 2.12 Å, and one As atom has moved 1.8 Å away from it.", "From its element at 0 K, whatever else that would form, it costs 3.22 eV less.", "At a charge of 0 the defect can capture an electron from the conduction-band bottom, which frees 1.65 eV. The atoms then rearrange, by 18.4 amu^½ Å in mass-weighted distance, and give 1.30 eV to phonons, so the emission peaks at 0.35 eV. An atom moves by 1.5 Å or more, even to the nearest copy of the final structure. Any error in HSE06's gap passes into these energies. So this capture's relaxation may include a step from one well to another, which one pair of parabolas doesn't describe, and no phonon energy, Huang–Rhys factor, barrier or width is given. The two charges' structures weren't found in matching places and orientations, and copies that are alike in the crystal can differ in energy in this supercell at its one k-point. So the final state was relaxed again from its copy nearest the initial structure, and ended 0.07 eV higher. The relaxation above is to the state as first found, and is unsure by at least that difference, which is 5% of it. This capture is at the level (0/−1), 0.62 eV above the valence-band top and 1.65 eV below the conduction-band bottom. That isn't among the levels above, since the state at a charge of 0 misses being stable by 0.44 eV where it comes nearest. In that state, with one unpaired electron and 53% of the atoms' spin on one As, it has 1 Ge at 1.79 Å, and one As atom has moved 1.0 Å away from it. By these energies so much of what the capture frees goes to phonons that it would hardly give light, so its peak is only for information. In our tests of an earlier version of this method in GaN, emission peaks were 0.15 to 0.9 eV too low, or 4 to 26% of its gap.", "F₂ is taken as no richer than at 1000 K and 1 bar, and all else is at 0 K.", "The chemical potentials rest on energies at 0 K in r²SCAN+rVV10, by our DFT code, of the elements, the host and any competing phases, each relaxed within its symmetry and searched for lower magnetic states in small cells. Those phases were picked from lists of known and predicted crystals by earlier calculations and learned potentials' estimates, so one may have been missed. Unmeasured cells that seem to be only the host with a little of the guest weren't counted."], "on HSE06": ["Our DFT code then relaxed the perfect cell and eight of the defect's structures in HSE06, on the same lattice but without dispersion forces. The perfect cell's atoms moved by up to 0.03 Å, which gained 0.04 eV, and the defect's structures were given the same moves beforehand. The valence-band top and the gap of 2.29 eV are HSE06's by our DFT code for the crystal's own cell, whose atoms were relaxed likewise, but on a k-mesh and with its symmetry kept. That widened the gap by 0.02 eV.", "At each structure's end our DFT code searched for a lower electronic state, with the net spin free. The atoms were held in that search, so it can miss a state that is lower only once they have moved. For the states that count it found none more than 0.03 eV lower.", "Last, this hybrid relaxed the defect straight from each supplied structure. At +3, +2 and 0 that gave the state that counts, whose gain on relaxing is from there.", "With r²SCAN+rVV10, VASP also relaxed the states that are stable or nearly so in a larger supercell, of 96 atoms whose images lie 14.4 Å apart, and corrected them likewise. That changed their energies by +0.58 eV at +3, +0.30 eV at +2, 0.00 eV at +1, +0.01 eV at 0 and +0.03 eV at −1. HSE06 wasn't run in that cell, and its energies at those charges are given the same changes. Any other charge takes the change of the nearest one that was repeated.", "As the Fermi level rises through the gap, the defect's charge goes from +1 to −1. (+1/−1) lies 1.16 eV above the valence-band top and 1.13 eV below the conduction-band bottom. It takes more than one electron at once (negative U), and there the charge 0 lies 0.45 eV higher.", "Counting from the valence-band top, the study from r²SCAN+rVV10's energies, in HSE06's gap of 2.27 eV on r²SCAN's structure, has (+1/−1) at 1.06 eV.", "At a charge of −1, it has 1 Ge at 1.90 Å. At a charge of +1, it has 1 As at 1.75 Å.", "At a charge of +3 it can rearrange, but the best such structure that was found misses being stable by 0.45 eV where it comes nearest: it has 2 Ge at 1.94 to 2.12 Å, and one As atom has moved 1.9 Å away from it.", "The defect's own relaxation in HSE06 gained 0.03 eV at +3, 0.02 eV at +2, 0.04 eV at +1, 0.02 eV at 0 and 0.02 eV at −1.", "The following capture's numbers are only for information, and aren't settled, since one of its two states isn't counted as stable. At a charge of 0 the defect can capture an electron from the conduction-band bottom, which frees 1.58 eV. The atoms then rearrange, by 18.5 amu^½ Å in mass-weighted distance, and give 1.34 eV to phonons, so the emission peaks at 0.24 eV. An atom moves by 1.5 Å or more, even to the nearest copy of the final structure. Any error in HSE06's gap passes into these energies. So this capture's relaxation may include a step from one well to another, which one pair of parabolas doesn't describe, and no phonon energy, Huang–Rhys factor, barrier or width is given. The two charges' structures weren't found in matching places and orientations, and copies that are alike in the crystal can differ in energy in this supercell at its one k-point. So the final state was relaxed again from its copy nearest the initial structure, and ended 0.07 eV higher. The relaxation above is to the state as first found, and is unsure by at least that difference, which is 5% of it. This capture is at the level (0/−1), 0.71 eV above the valence-band top and 1.58 eV below the conduction-band bottom. That isn't among the levels above, since the state at a charge of 0 misses being stable by 0.45 eV where it comes nearest. In that state, with one unpaired electron and 55% of the atoms' spin on one As, it has 1 Ge at 1.78 Å, and one As atom has moved 1.0 Å away from it."], "on DD-RSH-CAM": ["Our DFT code then relaxed the perfect cell and eight of the defect's structures in DD-RSH-CAM, on the same lattice but without dispersion forces. The perfect cell's atoms moved by up to 0.03 Å, which gained 0.03 eV, and the defect's structures were given the same moves beforehand. The valence-band top and the gap of 2.46 eV are DD-RSH-CAM's by our DFT code for the crystal's own cell, whose atoms were relaxed likewise, but on a k-mesh and with its symmetry kept. That widened the gap by 0.01 eV. DD-RSH-CAM's share of exact exchange falls from 100% at short range to 12% at long range, which is the inverse of the crystal's electronic permittivity, and is half way between at 0.4 Å.", "At each structure's end our DFT code searched for a lower electronic state, with the net spin free. The atoms were held in that search, so it can miss a state that is lower only once they have moved. For the states that count it found none more than 0.03 eV lower.", "Last, this hybrid relaxed the defect straight from each supplied structure. At +3, +2 and 0 that gave the state that counts, whose gain on relaxing is from there.", "With r²SCAN+rVV10, VASP also relaxed the states that are stable or nearly so in a larger supercell, of 96 atoms whose images lie 14.4 Å apart, and corrected them likewise. That changed their energies by +0.58 eV at +3, +0.30 eV at +2, 0.00 eV at +1, +0.01 eV at 0 and +0.03 eV at −1. DD-RSH-CAM wasn't run in that cell, and its energies at those charges are given the same changes. Any other charge takes the change of the nearest one that was repeated.", "As the Fermi level rises through the gap, the defect's charge goes from +1 to −1. (+1/−1) lies 1.22 eV above the valence-band top and 1.24 eV below the conduction-band bottom. It takes more than one electron at once (negative U), and there the charge 0 lies 0.44 eV higher.", "Counting from the valence-band top, the study from r²SCAN+rVV10's energies, in HSE06's gap of 2.3 eV, has (+1/−1) at 1.06 eV. That puts (+1/−1) 1.21 eV below HSE06's conduction-band bottom.", "At a charge of −1, it has 1 Ge at 1.84 Å. At a charge of +1, it has 1 As at 1.71 Å.", "At a charge of +3 it can rearrange, but the best such structure that was found misses being stable by 0.30 eV where it comes nearest: it has 2 Ge at 1.89 to 2.10 Å, and one As atom has moved 1.9 Å away from it.", "The defect's own relaxation in DD-RSH-CAM gained 0.06 eV at +3, 0.04 eV at +2, 0.06 eV at +1, 0.05 eV at 0 and 0.05 eV at −1.", "The following capture's numbers are only for information, and aren't settled, since one of its two states isn't counted as stable. At a charge of 0 the defect can capture an electron from the conduction-band bottom, which frees 1.67 eV. The atoms then rearrange, by 18.3 amu^½ Å in mass-weighted distance, and give 1.33 eV to phonons, so the emission peaks at 0.34 eV. An atom moves by 1.5 Å or more, even to the nearest copy of the final structure. Any error in DD-RSH-CAM's gap passes into these energies. So this capture's relaxation may include a step from one well to another, which one pair of parabolas doesn't describe, and no phonon energy, Huang–Rhys factor, barrier or width is given. The two charges' structures weren't found in matching places and orientations, and copies that are alike in the crystal can differ in energy in this supercell at its one k-point. So the final state was relaxed again from its copy nearest the initial structure, and ended 0.08 eV higher. The relaxation above is to the state as first found, and is unsure by at least that difference, which is 6% of it. This capture is at the level (0/−1), 0.79 eV above the valence-band top and 1.67 eV below the conduction-band bottom. That isn't among the levels above, since the state at a charge of 0 misses being stable by 0.44 eV where it comes nearest. In that state, with one unpaired electron and 56% of the atoms' spin on one As, it has 1 Ge at 1.74 Å, and one As atom has moved 0.9 Å away from it."]}, "run_times": ["HSE06 single point, with a search for lower states, in our DFT code (48 atoms): 15 s on one H200.", "HSE06 relaxation, with a search for lower states, in our DFT code (48 atoms): 14 s on one H200.", "HSE06 band edges of the host in our DFT code, 2 runs (24 atoms): 55 to 221 s each on 16 vCPUs (AMD EPYC, Intel Xeon).", "HSE06 relaxation of the host's own cell in our DFT code (24 atoms): 262 s on 8 vCPUs (Intel Xeon).", "HSE06 relaxation, with a search for lower states, in our DFT code, 5 runs (49 atoms): 651 to 1,352 s each on 8 vCPUs (AMD EPYC, Intel Xeon).", "DD-RSH-CAM single point, with a search for lower states, in our DFT code (48 atoms): 22 s on one H200.", "DD-RSH-CAM relaxation, with a search for lower states, in our DFT code (48 atoms): 17 s on one H200.", "DD-RSH-CAM band edges of the host in our DFT code, 2 runs (24 atoms): 96 to 401 s each on 16 vCPUs (AMD EPYC, Intel Xeon).", "DD-RSH-CAM relaxation of the host's own cell in our DFT code (24 atoms): 362 s on 8 vCPUs (Intel Xeon).", "DD-RSH-CAM relaxation, with a search for lower states, in our DFT code, 5 runs (49 atoms): 906 to 3,300 s each on 8 vCPUs (AMD EPYC, Intel Xeon).", "HSE06 relaxation, with a search for lower states, in our DFT code, 4 runs (49 atoms): 18 to 32 s each on one H100.", "HSE06 single point, with a search for lower states, in our DFT code (49 atoms): 17 s on one H100.", "DD-RSH-CAM relaxation, with a search for lower states, in our DFT code, 4 runs (49 atoms): 30 to 38 s each on one H100.", "DD-RSH-CAM single point, with a search for lower states, in our DFT code (49 atoms): 14 s on one H100.", "HSE06 single point of a reference in our DFT code (2 atoms): 5 s on 8 vCPUs (AMD EPYC).", "r²SCAN+rVV10 single point, with a search for lower states, in our DFT code, 3 runs (48 to 49 atoms): 51 to 59 s each on 8 vCPUs (AMD EPYC).", "r²SCAN+rVV10 single point of a reference in our DFT code (2 atoms): 4 s on 8 vCPUs (AMD EPYC).", "G₀W₀ of the host in our DFT code (24 atoms): 60 s on 16 vCPUs (AMD EPYC).", "G₀W₀ of a doped supercell in our DFT code, 2 runs (49 atoms): 82 to 177 s each on 16 vCPUs (AMD EPYC 9755, Intel Xeon 6975P-C)."]}